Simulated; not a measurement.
{"material": "amorphous Zr₁O₁.₇₁N₀.₁₉ on GaAs", "family": "amorphous insulators on silicon, germanium and other cubic channels", "design": {"channel": "GaAs", "host": "Zr", "guest": null, "share": 0.5, "nitrogen": 0.1}, "what": "one periodic stack of amorphous Zr₁O₁.₇₁N₀.₁₉ and GaAs(001), with two interfaces", "formula": "Ga48Zr44As40N10O85", "method": "A stack is periodic, with two abrupt interfaces on GaAs(001), and has no native oxide, interlayer, hydrogen or fixed charge. Both of the channel's faces end in Ga. The insulator has just enough extra anions to take the electrons of the faces' cut bonds. The insulator was melted and quenched between the faces by the learned potential PET-MAD, with every mass set to 25 u, under restraints that keep the channel whole, its back bonds free of anions, the anions apart and the film unpolarised. Then r²SCAN relaxed it for up to about eight steps at one k-point, with the channel's inner planes held, and lined up the two sides by the potentials at their atoms. The insulator's edges are medians over 6 cells of the glass alone, which PET-MAD quenched and r²SCAN relaxed. They are from PBE0 with 1/ε∞ of exact exchange, in one snapshot of PET-MAD's zero-point and 300 K vibrations. The channel's edges are HSE06's at r²SCAN's lattice, with the valence edge raised as spin–orbit coupling raises r²SCAN's. The code is our DFT code, but for the channel's lattice and spin–orbit shift and the glass's ε∞, which are VASP's.", "check_against_measurements": {"summary": "This method failed its check, against internal photoemission from one group on 12 channels and photoemission from seven groups on silicon. Between channels, a change in the insulator's conduction edge over the channel's valence edge was 0.68 eV off (root mean square), where 0.5 was allowed and predicting no change gives 0.70. A change of insulator was 0.69 eV off for electrons, against 0.64, and 0.87 for holes, against 0.92. Without silica, both were about twice as far off as predicting no change. Against internal photoemission, the conduction edges of insulators other than silica lay 0.5 eV too low on silicon, on average, and 0.5 eV too high on germanium. Barriers for holes were 0.7 eV too high on average, and Al₂O₃'s and HfO₂'s on silicon 0.9 to 2.3 eV too high. Nine of the alloy channels weren't compared, SiGe among them. The channel's gap, which the barrier for electrons subtracts, is unchecked, as are the density, the permittivity and the bonds.", "properties": {}}, "caveats": ["The potential feels no long-range field, and it sets where the ions near the interface end up, and so the interface's dipole. Melting eight pairs again in r²SCAN moved their mean barriers by up to 0.7 eV, and the standard errors leave that out.", "A stack has a gap if r²SCAN gives it over 0.3 eV at its one k-point. The others are averaged in, and the mean is unsound if they are the majority.", "By our own rule, a cell is partly crystallised if its cations' strongest Bragg peak is over half a perfect crystal's. Glassy ones have 0.15 to 0.4 of it, and some lie between.", "The hybrid's gaps of these glasses can miss those of real films by about 2 eV either way. Silica's is 9.9 eV against a measured 8.9 (Afanas'ev and Stesmans, 2000)."], "this_stack": {"electron_barrier_ev": 1.099, "hole_barrier_ev": 2.406, "r2scan_gap_at_one_k_point_ev": 1.637}, "mean_of_all_stacks": {"electron_barrier_ev": 1.154, "hole_barrier_ev": 2.352, "percent_with_a_gap": 100.0}, "partly_crystallised": false, "strongest_bragg_peak_of_the_cations": 0.241, "mean_atom_of_the_channel_faces": {"bonds_to_insulator_anions": 2.0, "bonds_to_insulator_cations": 0.0, "bonds_along_the_face": 0.0, "share_with_under_four_bonds": 0.0}, "largest_force_left_ev_angstrom": 0.449, "quench_ps": 13.8, "structure_from_learned_potential": {"lattice_angstrom": [[11.336, 0.0, 0.0], [0.0, 11.336, 0.0], [0.0, 0.0, 31.099]], "sites_fractional": [["Ga", 0.9514, 0.9786, 0.4613], ["Ga", 0.2692, 0.3016, 0.4645], ["Ga", 0.0275, 0.5151, 0.4516], ["Ga", 0.2314, 0.7372, 0.4504], ["Ga", 0.5242, 0.0328, 0.4631], ["Ga", 0.7211, 0.2433, 0.4638], ["Ga", 0.4838, 0.4882, 0.4556], ["Ga", 0.7749, 0.7382, 0.4614], ["As", 0.1328, 0.3735, 0.4093], ["As", 0.3739, 0.1359, 0.418], ["As", 0.1188, 0.8898, 0.414], ["As", 0.3721, 0.6223, 0.4079], ["As", 0.6238, 0.3751, 0.412], ["As", 0.8621, 0.1287, 0.415], ["As", 0.6255, 0.8688, 0.4195], ["As", 0.8768, 0.6172, 0.4083], ["Ga", 0.9971, 0.2447, 0.3666], ["Ga", 0.2529, 0.0061, 0.3681], ["Ga", 0.0024, 0.7554, 0.3659], ["Ga", 0.2516, 0.4998, 0.3625], ["Ga", 0.4968, 0.2488, 0.3666], ["Ga", 0.7461, 0.9955, 0.3678], ["Ga", 0.5018, 0.7519, 0.3669], ["Ga", 0.7479, 0.4963, 0.3644], ["As", 0.125, 0.125, 0.319], ["As", 0.375, 0.375, 0.319], ["As", 0.125, 0.625, 0.319], ["As", 0.375, 0.875, 0.319], ["As", 0.625, 0.125, 0.319], ["As", 0.875, 0.375, 0.319], ["As", 0.625, 0.625, 0.319], ["As", 0.875, 0.875, 0.319], ["Ga", 0.0, 0.0, 0.2734], ["Ga", 0.25, 0.25, 0.2734], ["Ga", 0.0, 0.5, 0.2734], ["Ga", 0.25, 0.75, 0.2734], ["Ga", 0.5, 0.0, 0.2734], ["Ga", 0.75, 0.25, 0.2734], ["Ga", 0.5, 0.5, 0.2734], ["Ga", 0.75, 0.75, 0.2734], ["As", 0.125, 0.375, 0.2278], ["As", 0.375, 0.125, 0.2278], ["As", 0.125, 0.875, 0.2278], ["As", 0.375, 0.625, 0.2278], ["As", 0.625, 0.375, 0.2278], ["As", 0.875, 0.125, 0.2278], ["As", 0.625, 0.875, 0.2278], ["As", 0.875, 0.625, 0.2278], ["Ga", 0.0, 0.25, 0.1823], ["Ga", 0.25, 0.0, 0.1823], ["Ga", 0.0, 0.75, 0.1823], ["Ga", 0.25, 0.5, 0.1823], ["Ga", 0.5, 0.25, 0.1823], ["Ga", 0.75, 0.0, 0.1823], ["Ga", 0.5, 0.75, 0.1823], ["Ga", 0.75, 0.5, 0.1823], ["As", 0.125, 0.125, 0.1367], ["As", 0.375, 0.375, 0.1367], ["As", 0.125, 0.625, 0.1367], ["As", 0.375, 0.875, 0.1367], ["As", 0.625, 0.125, 0.1367], ["As", 0.875, 0.375, 0.1367], ["As", 0.625, 0.625, 0.1367], ["As", 0.875, 0.875, 0.1367], ["Ga", 0.0035, 0.999, 0.094], ["Ga", 0.2496, 0.2504, 0.0881], ["Ga", 0.9976, 0.5026, 0.0893], ["Ga", 0.2452, 0.7546, 0.0904], ["Ga", 0.5027, 0.9976, 0.0915], ["Ga", 0.7527, 0.2499, 0.0904], ["Ga", 0.5033, 0.4971, 0.0945], ["Ga", 0.7505, 0.7499, 0.089], ["As", 0.1222, 0.3845, 0.042], ["As", 0.3809, 0.1154, 0.0447], ["As", 0.1133, 0.8788, 0.0445], ["As", 0.3845, 0.6257, 0.0506], ["As", 0.6295, 0.3856, 0.0461], ["As", 0.8834, 0.1187, 0.0473], ["As", 0.6295, 0.8821, 0.0438], ["As", 0.8712, 0.6228, 0.041], ["Ga", 0.0149, 0.2283, 0.0003], ["Ga", 0.2292, 0.0131, 0.9994], ["Ga", 0.973, 0.7666, 0.9952], ["Ga", 0.2836, 0.4943, 0.0032], ["Ga", 0.4947, 0.2663, 0.0059], ["Ga", 0.7777, 0.9855, 0.9979], ["Ga", 0.5155, 0.7368, 0.0036], ["Ga", 0.7264, 0.5223, 0.993], ["O", 0.595, 0.12, 0.7007], ["Zr", 0.7098, 0.0303, 0.741], ["O", 0.0706, 0.3859, 0.727], ["O", 0.165, 0.2821, 0.5109], ["O", 0.5163, 0.1389, 0.6116], ["O", 0.1967, 0.9314, 0.8472], ["Zr", 0.4353, 0.8434, 0.7435], ["Zr", 0.0455, 0.9432, 0.5606], ["O", 0.7424, 0.8426, 0.725], ["Zr", 0.119, 0.161, 0.6234], ["N", 0.27, 0.7529, 0.7594], ["O", 0.2104, 0.5202, 0.8149], ["O", 0.9062, 0.8272, 0.4794], ["O", 0.6049, 0.8043, 0.541], ["O", 0.2388, 0.9343, 0.9452], ["O", 0.8838, 0.3637, 0.7771], ["O", 0.8391, 0.8486, 0.9701], ["O", 0.7524, 0.2272, 0.6161], ["O", 0.096, 0.7225, 0.9625], ["O", 0.2776, 0.2687, 0.6867], ["O", 0.85, 0.6596, 0.6959], ["O", 0.8585, 0.6542, 0.9154], ["O", 0.9153, 0.141, 0.849], ["Zr", 0.4672, 0.533, 0.6861], ["O", 0.5818, 0.4267, 0.5843], ["O", 0.3745, 0.2864, 0.5686], ["Zr", 0.2528, 0.2764, 0.9413], ["O", 0.5278, 0.3509, 0.6713], ["Zr", 0.6575, 0.8256, 0.8154], ["Zr", 0.0891, 0.3841, 0.5507], ["O", 0.236, 0.7664, 0.6511], ["O", 0.0106, 0.0022, 0.6213], ["O", 0.8137, 0.0388, 0.685], ["O", 0.3824, 0.35, 0.8963], ["O", 0.6517, 0.8858, 0.6373], ["O", 0.1533, 0.3914, 0.905], ["O", 0.8601, 0.3382, 0.8774], ["Zr", 0.9832, 0.6828, 0.5246], ["O", 0.4266, 0.0862, 0.8585], ["O", 0.2853, 0.5532, 0.9476], ["Zr", 0.7684, 0.252, 0.9318], ["Zr", 0.6657, 0.074, 0.6372], ["N", 0.6271, 0.1882, 0.7861], ["Zr", 0.6856, 0.7359, 0.6758], ["O", 0.1609, 0.1602, 0.9841], ["O", 0.508, 0.7073, 0.7013], ["O", 0.4349, 0.9307, 0.6875], ["Zr", 0.7125, 0.4793, 0.5368], ["O", 0.6414, 0.1196, 0.488], ["Zr", 0.3418, 0.5883, 0.7785], ["O", 0.5046, 0.7118, 0.792], ["O", 0.8839, 0.4242, 0.6656], ["Zr", 0.2028, 0.6607, 0.592], ["O", 0.5126, 0.4778, 0.751], ["Zr", 0.7376, 0.8422, 0.5783], ["N", 0.1382, 0.7868, 0.5538], ["Zr", 0.9098, 0.582, 0.6364], ["N", 0.0822, 0.0518, 0.7599], ["Zr", 0.1575, 0.6911, 0.7075], ["O", 0.7948, 0.6417, 0.5141], ["Zr", 0.9051, 0.3031, 0.7144], ["O", 0.7537, 0.0934, 0.9565], ["O", 0.148, 0.3396, 0.6186], ["O", 0.7576, 0.4379, 0.9433], ["Zr", 0.0389, 0.464, 0.7904], ["O", 0.0189, 0.596, 0.5831], ["O", 0.9482, 0.046, 0.5183], ["O", 0.3526, 0.4644, 0.6398], ["O", 0.9093, 0.8224, 0.5633], ["N", 0.285, 0.5435, 0.7178], ["Zr", 0.2868, 0.5081, 0.8771], ["O", 0.58, 0.2567, 0.9543], ["Zr", 0.309, 0.9346, 0.6474], ["Zr", 0.3992, 0.2783, 0.6327], ["O", 0.7866, 0.9405, 0.7975], ["N", 0.5605, 0.9429, 0.7774], ["O", 0.3986, 0.2198, 0.7565], ["Zr", 0.891, 0.7421, 0.7534], ["O", 0.6715, 0.864, 0.8773], ["O", 0.6389, 0.6571, 0.9723], ["Zr", 0.4629, 0.0884, 0.7945], ["O", 0.9952, 0.8486, 0.7981], ["O", 0.2735, 0.6821, 0.8792], ["Zr", 0.5002, 0.2207, 0.8982], ["O", 0.6403, 0.5538, 0.6657], ["Zr", 0.4298, 0.8125, 0.5392], ["O", 0.9882, 0.487, 0.5101], ["Zr", 0.564, 0.2829, 0.734], ["O", 0.4351, 0.5189, 0.8356], ["Zr", 0.1865, 0.4225, 0.6776], ["O", 0.7265, 0.3214, 0.7073], ["O", 0.1626, 0.1576, 0.8959], ["O", 0.8032, 0.4839, 0.594], ["Zr", 0.8341, 0.1765, 0.5545], ["O", 0.7499, 0.6801, 0.7914], ["O", 0.0897, 0.314, 0.8212], ["Zr", 0.7014, 0.3918, 0.6391], ["O", 0.227, 0.499, 0.56], ["Zr", 0.2335, 0.1281, 0.7315], ["O", 0.3454, 0.7798, 0.488], ["O", 0.0317, 0.6245, 0.7533], ["O", 0.0275, 0.8311, 0.7122], ["Zr", 0.256, 0.7357, 0.939], ["N", 0.3783, 0.4029, 0.4895], ["O", 0.3777, 0.9264, 0.5876], ["O", 0.9496, 0.5336, 0.8395], ["Zr", 0.8124, 0.516, 0.8775], ["O", 0.7808, 0.7067, 0.62], ["N", 0.1803, 0.0271, 0.6801], ["Zr", 0.7763, 0.2568, 0.8177], ["O", 0.8494, 0.1413, 0.7627], ["O", 0.5566, 0.5375, 0.5096], ["O", 0.3722, 0.1414, 0.9355], ["Zr", 0.1736, 0.8949, 0.7855], ["Zr", 0.9428, 0.0259, 0.8022], ["O", 0.6625, 0.6276, 0.8695], ["O", 0.1828, 0.068, 0.5637], ["O", 0.0113, 0.1889, 0.6796], ["Zr", 0.9985, 0.0015, 0.6903], ["Zr", 0.3633, 0.0987, 0.5604], ["O", 0.0928, 0.5783, 0.6596], ["O", 0.3034, 0.1248, 0.6247], ["O", 0.4121, 0.7805, 0.9631], ["O", 0.6992, 0.4231, 0.8281], ["N", 0.772, 0.3141, 0.5175], ["N", 0.3224, 0.9948, 0.7657], ["Zr", 0.0305, 0.2737, 0.8769], ["O", 0.3807, 0.6608, 0.5728], ["O", 0.9876, 0.2353, 0.5772], ["O", 0.6701, 0.2155, 0.8768], ["Zr", 0.273, 0.0261, 0.8919], ["O", 0.4375, 0.0006, 0.5141], ["O", 0.7526, 0.0226, 0.5799], ["O", 0.9508, 0.2556, 0.9469], ["Zr", 0.7253, 0.7525, 0.9231], ["Zr", 0.4123, 0.467, 0.549], ["O", 0.1072, 0.6502, 0.4754], ["Zr", 0.5974, 0.5566, 0.8114], ["O", 0.3576, 0.3498, 0.9887]]}, "structure_after_r2scan": {"lattice_angstrom": [[11.336, 0.0, 0.0], [0.0, 11.336, 0.0], [0.0, 0.0, 31.099]], "sites_fractional": [["Ga", 0.9475, 0.9741, 0.4583], ["Ga", 0.2584, 0.2977, 0.464], ["Ga", 0.0201, 0.5131, 0.4482], ["Ga", 0.226, 0.7358, 0.4488], ["Ga", 0.5266, 0.0287, 0.4653], ["Ga", 0.719, 0.2415, 0.4588], ["Ga", 0.4762, 0.4839, 0.4549], ["Ga", 0.7664, 0.737, 0.4597], ["As", 0.1289, 0.3721, 0.4073], ["As", 0.3729, 0.1326, 0.4191], ["As", 0.1155, 0.8886, 0.4123], ["As", 0.3697, 0.6213, 0.4078], ["As", 0.6169, 0.3747, 0.41], ["As", 0.8619, 0.1271, 0.4124], ["As", 0.6222, 0.8687, 0.419], ["As", 0.8697, 0.6161, 0.4066], ["Ga", 0.9957, 0.2436, 0.3655], ["Ga", 0.2534, 0.0054, 0.3683], ["Ga", 0.9995, 0.753, 0.3657], ["Ga", 0.2503, 0.4987, 0.3623], ["Ga", 0.4924, 0.2452, 0.3664], ["Ga", 0.7435, 0.9938, 0.3672], ["Ga", 0.5001, 0.751, 0.3669], ["Ga", 0.7445, 0.4934, 0.3634], ["As", 0.125, 0.125, 0.319], ["As", 0.375, 0.375, 0.319], ["As", 0.125, 0.625, 0.319], ["As", 0.375, 0.875, 0.319], ["As", 0.625, 0.125, 0.319], ["As", 0.875, 0.375, 0.319], ["As", 0.625, 0.625, 0.319], ["As", 0.875, 0.875, 0.319], ["Ga", 0.0, 0.0, 0.2734], ["Ga", 0.25, 0.25, 0.2734], ["Ga", 0.0, 0.5, 0.2734], ["Ga", 0.25, 0.75, 0.2734], ["Ga", 0.5, 0.0, 0.2734], ["Ga", 0.75, 0.25, 0.2734], ["Ga", 0.5, 0.5, 0.2734], ["Ga", 0.75, 0.75, 0.2734], ["As", 0.125, 0.375, 0.2278], ["As", 0.375, 0.125, 0.2278], ["As", 0.125, 0.875, 0.2278], ["As", 0.375, 0.625, 0.2278], ["As", 0.625, 0.375, 0.2278], ["As", 0.875, 0.125, 0.2278], ["As", 0.625, 0.875, 0.2278], ["As", 0.875, 0.625, 0.2278], ["Ga", 0.0, 0.25, 0.1823], ["Ga", 0.25, 0.0, 0.1823], ["Ga", 0.0, 0.75, 0.1823], ["Ga", 0.25, 0.5, 0.1823], ["Ga", 0.5, 0.25, 0.1823], ["Ga", 0.75, 0.0, 0.1823], ["Ga", 0.5, 0.75, 0.1823], ["Ga", 0.75, 0.5, 0.1823], ["As", 0.125, 0.125, 0.1367], ["As", 0.375, 0.375, 0.1367], ["As", 0.125, 0.625, 0.1367], ["As", 0.375, 0.875, 0.1367], ["As", 0.625, 0.125, 0.1367], ["As", 0.875, 0.375, 0.1367], ["As", 0.625, 0.625, 0.1367], ["As", 0.875, 0.875, 0.1367], ["Ga", 0.0016, 0.9994, 0.0939], ["Ga", 0.247, 0.2541, 0.0884], ["Ga", 0.9954, 0.5044, 0.0882], ["Ga", 0.247, 0.7532, 0.0903], ["Ga", 0.5024, 0.9985, 0.0906], ["Ga", 0.7486, 0.2536, 0.0907], ["Ga", 0.499, 0.5026, 0.0927], ["Ga", 0.7495, 0.7501, 0.0872], ["As", 0.1202, 0.386, 0.04], ["As", 0.3798, 0.123, 0.0453], ["As", 0.116, 0.8785, 0.0453], ["As", 0.3806, 0.6296, 0.0453], ["As", 0.6291, 0.3919, 0.045], ["As", 0.8792, 0.1213, 0.0481], ["As", 0.6228, 0.8786, 0.0405], ["As", 0.8754, 0.6278, 0.0377], ["Ga", 0.0094, 0.2277, 0.0003], ["Ga", 0.2317, 0.0149, 0.0026], ["Ga", 0.9907, 0.7711, 0.9926], ["Ga", 0.2737, 0.5034, 0.9968], ["Ga", 0.488, 0.2762, 0.0057], ["Ga", 0.776, 0.9891, 0.9994], ["Ga", 0.5072, 0.7373, 0.9947], ["Ga", 0.7257, 0.5277, 0.9906], ["O", 0.5904, 0.0869, 0.6956], ["Zr", 0.708, 0.9951, 0.7322], ["O", 0.0474, 0.377, 0.7264], ["O", 0.1453, 0.2918, 0.5075], ["O", 0.4859, 0.1159, 0.6108], ["O", 0.2405, 0.8814, 0.8663], ["Zr", 0.4267, 0.826, 0.743], ["Zr", 0.0432, 0.9361, 0.5565], ["O", 0.7088, 0.8214, 0.7111], ["Zr", 0.0915, 0.1662, 0.6152], ["N", 0.2421, 0.7549, 0.7582], ["O", 0.1695, 0.5101, 0.8155], ["O", 0.9032, 0.8212, 0.4744], ["O", 0.5891, 0.8009, 0.5301], ["O", 0.2526, 0.9355, 0.9508], ["O", 0.8601, 0.331, 0.774], ["O", 0.855, 0.8593, 0.9698], ["O", 0.7256, 0.2068, 0.606], ["O", 0.0984, 0.7359, 0.9519], ["O", 0.2605, 0.2587, 0.6918], ["O", 0.8207, 0.6386, 0.6876], ["O", 0.8429, 0.6521, 0.9103], ["O", 0.897, 0.1274, 0.8429], ["Zr", 0.4564, 0.5109, 0.6889], ["O", 0.5745, 0.4142, 0.5785], ["O", 0.3581, 0.2781, 0.5707], ["Zr", 0.2408, 0.2731, 0.9431], ["O", 0.5159, 0.3214, 0.6679], ["Zr", 0.6614, 0.7916, 0.8152], ["Zr", 0.0698, 0.3881, 0.549], ["O", 0.209, 0.7599, 0.6493], ["O", 0.0145, 0.9869, 0.618], ["O", 0.7927, 0.0033, 0.669], ["O", 0.3659, 0.3432, 0.8949], ["O", 0.622, 0.8592, 0.6232], ["O", 0.1348, 0.3759, 0.906], ["O", 0.8499, 0.3313, 0.8774], ["Zr", 0.9791, 0.679, 0.5218], ["O", 0.4321, 0.0844, 0.8608], ["O", 0.2681, 0.5562, 0.94], ["Zr", 0.7592, 0.2487, 0.9329], ["Zr", 0.6478, 0.0459, 0.6288], ["N", 0.6484, 0.1529, 0.7795], ["Zr", 0.6557, 0.7143, 0.6639], ["O", 0.1533, 0.1547, 0.9837], ["O", 0.4892, 0.6875, 0.6948], ["O", 0.4127, 0.9146, 0.6871], ["Zr", 0.703, 0.4726, 0.534], ["O", 0.6543, 0.1108, 0.4861], ["Zr", 0.3008, 0.5919, 0.7832], ["O", 0.4715, 0.6822, 0.7855], ["O", 0.8703, 0.4072, 0.6617], ["Zr", 0.1935, 0.652, 0.5908], ["O", 0.5308, 0.4365, 0.7447], ["Zr", 0.7273, 0.818, 0.5677], ["N", 0.1304, 0.7748, 0.5501], ["Zr", 0.8969, 0.564, 0.6325], ["N", 0.1106, 0.0517, 0.7817], ["Zr", 0.1299, 0.6978, 0.7078], ["O", 0.781, 0.6498, 0.5143], ["Zr", 0.8944, 0.2843, 0.7102], ["O", 0.7426, 0.0875, 0.9557], ["O", 0.1328, 0.3369, 0.6186], ["O", 0.7483, 0.4379, 0.9414], ["Zr", 0.0096, 0.4534, 0.7888], ["O", 0.0124, 0.5821, 0.5799], ["O", 0.9389, 0.0379, 0.5146], ["O", 0.3392, 0.4487, 0.6427], ["O", 0.9053, 0.817, 0.5594], ["N", 0.2721, 0.5355, 0.7211], ["Zr", 0.2643, 0.4881, 0.8748], ["O", 0.5759, 0.2632, 0.9546], ["Zr", 0.2815, 0.9285, 0.6492], ["Zr", 0.372, 0.2624, 0.6359], ["O", 0.8013, 0.8765, 0.7835], ["N", 0.566, 0.9113, 0.7772], ["O", 0.4121, 0.1879, 0.7565], ["Zr", 0.8542, 0.7194, 0.7433], ["O", 0.6931, 0.8562, 0.8738], ["O", 0.6435, 0.6645, 0.9686], ["Zr", 0.4798, 0.0622, 0.7976], ["O", 0.0175, 0.8493, 0.8116], ["O", 0.2762, 0.6594, 0.8661], ["Zr", 0.4927, 0.2239, 0.8997], ["O", 0.617, 0.5304, 0.6577], ["Zr", 0.4165, 0.807, 0.5386], ["O", 0.9726, 0.4886, 0.5058], ["Zr", 0.5666, 0.2506, 0.7292], ["O", 0.4061, 0.4872, 0.8263], ["Zr", 0.1751, 0.4186, 0.6815], ["O", 0.7213, 0.286, 0.6966], ["O", 0.1618, 0.1462, 0.8943], ["O", 0.7972, 0.4618, 0.59], ["Zr", 0.8115, 0.1627, 0.5469], ["O", 0.7159, 0.6496, 0.7769], ["O", 0.0612, 0.3117, 0.8231], ["Zr", 0.689, 0.3703, 0.6342], ["O", 0.2177, 0.4902, 0.5582], ["Zr", 0.2389, 0.1025, 0.7389], ["O", 0.3367, 0.7874, 0.4859], ["O", 0.0047, 0.6168, 0.7496], ["O", 0.9865, 0.8232, 0.7093], ["Zr", 0.2551, 0.7448, 0.9237], ["N", 0.3728, 0.3933, 0.4879], ["O", 0.3459, 0.9151, 0.5862], ["O", 0.9029, 0.5308, 0.8308], ["Zr", 0.7833, 0.5111, 0.8751], ["O", 0.7647, 0.6838, 0.6105], ["N", 0.1635, 0.0048, 0.691], ["Zr", 0.7609, 0.2459, 0.8208], ["O", 0.8772, 0.077, 0.741], ["O", 0.548, 0.5325, 0.5073], ["O", 0.3714, 0.145, 0.9392], ["Zr", 0.1874, 0.8849, 0.803], ["Zr", 0.9452, 0.004, 0.7987], ["O", 0.6451, 0.6241, 0.8546], ["O", 0.1679, 0.071, 0.557], ["O", 0.9899, 0.1756, 0.6708], ["Zr", 0.9757, 0.9925, 0.6836], ["Zr", 0.3518, 0.0888, 0.5619], ["O", 0.0768, 0.5699, 0.6608], ["O", 0.2685, 0.1127, 0.6255], ["O", 0.4163, 0.7655, 0.9483], ["O", 0.6707, 0.4031, 0.8307], ["N", 0.7643, 0.3119, 0.5118], ["N", 0.3361, 0.9722, 0.7734], ["Zr", 0.0165, 0.2511, 0.8774], ["O", 0.3706, 0.6506, 0.5702], ["O", 0.9679, 0.231, 0.5713], ["O", 0.6603, 0.204, 0.8782], ["Zr", 0.2846, 0.0257, 0.8977], ["O", 0.4356, 0.0028, 0.515], ["O", 0.7364, 0.0021, 0.5714], ["O", 0.9414, 0.2432, 0.9464], ["Zr", 0.7426, 0.7739, 0.9271], ["Zr", 0.4028, 0.4545, 0.5485], ["O", 0.1021, 0.6457, 0.4714], ["Zr", 0.5696, 0.5286, 0.8034], ["O", 0.3525, 0.3577, 0.9853]]}, "definitions": "The barrier for holes is the channel's valence edge less the insulator's, and that for electrons is the insulator's conduction edge less the channel's. By our own rule, the glass's valence edge passes over one filled level for every 20 anions, which in oxides usually puts it 0.2 to 0.7 eV under the highest, and with nitrogen can put it further. Its conduction edge passes over up to as many empty levels that are spread over fewer than ten atoms.", "run_times": ["r²SCAN and HSE06 on the channel's crystal in our DFT code (8 atoms): 46 s on 16 vCPUs (Intel Xeon).", "melt, quench and vibrations of the glass with PET-MAD, 6 runs (99 atoms): 1,173 to 2,043 s each on 4 vCPUs (AMD EPYC, Intel Xeon).", "r²SCAN relaxation of the glass in our DFT code, 6 runs (99 atoms): 108 to 392 s each on 16 vCPUs (AMD EPYC).", "levels of the glass in our DFT code, once with HSE06 and twice with dielectric-dependent PBE0, 6 runs (99 atoms): 217 to 528 s each on 16 vCPUs (AMD EPYC, Intel Xeon).", "melt and quench of the insulator on the channel with PET-MAD, 10 runs (227 atoms): 546 to 1,511 s each on 16 vCPUs (AMD EPYC, Intel Xeon).", "r²SCAN relaxation of the stack in our DFT code, 10 runs (227 atoms): 198 to 579 s each on 16 vCPUs (AMD EPYC, Intel Xeon)."]}